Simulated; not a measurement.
{"material": "amorphous SiO₂/largely crystalline HfO₂ with an oxide layer of 75% Dy and 25% Lu", "family": "dipole layers between amorphous silica and largely crystalline hafnia", "design": {"dopant": "Dy", "codopant": "Lu", "share": 25}, "added_cations_1e14_per_cm2": {"Dy": 5.44, "Lu": 1.81}, "method": "Learned potentials made this structure. NEP89 quenched the two films, and PET-MAD relaxed them, and then, with every mass set to 25 u, melted the middle of the stack at 5000 K, held it at 3200 K for 4.5 ps, cooled it to 1400 K in 9 ps and then to 100 K, and relaxed it. r²SCAN in our DFT code at 500 eV (PAW, Γ point, dipole correction) then relaxed it for up to 12 steps, towards 0.12 eV/Å. Atoms tagged 0 stayed where the potentials put them, and those tagged 2 moved as one body. The undoped stacks' and crystalline oxides' values were calculated beforehand in our DFT code, with the same PAW files. A threshold shift is the vacuum step of a blank, which is the same stack with a layer of HfO₂, less this stack's. The learned potential is poor for open 4f shells, so it melted Y in place of Dy, and only the DFT relaxation tells the two apart. There Dy is trivalent, with its 4f electrons held in the core, so their levels are left out of the gap.", "check_against_measurements": "This method missed its check: for six elements, differences between mean shifts were 0.32 V off, where 0.25 was allowed and predicting no change gives 0.44. That supports a large change's direction, and not its size. The other quantities are unchecked. Measured with Dy alone, in other stacks: about −0.25 V from a 1 nm cap, of which an unknown share reached the interface (Van Elshocht et al., Journal of Vacuum Science and Technology B 27, 209, 2009). No measured shift was compared for Lu.", "limits": "There is no silicon channel, gate metal or fixed charge, and the layer was put at the interface by hand. The potentials have no explicit long-range electrostatics. PET-MAD's energies favour large dipoles more than r²SCAN's do, so it probably exaggerates differences between layers. The slab's free faces can set its gap. The melt's height is fixed by an assumed volume for each oxide, which the added thickness mostly repeats.", "note": "This is one small glass. Its step scatters from glass to glass by 0.6 to 1.2 V, depending on the layer, so only the mean of many is a prediction. A state's shares are as our DFT code divides it among the atoms, and another division would give other shares.", "caution": "Some of these results are doubtful; see the notes after them.", "zero_of_the_shifts": "The blank only adds HfO₂ to HfO₂, which should shift nothing, yet its vacuum step lies 0.26 ± 0.05 V from that of the stack with no layer, for an unknown cause. So the zero of these shifts is unsure by about that much, and those from the blank were mostly more negative than the measured ones.", "threshold_shift_of_all_cells_V": {"mean": -0.38, "standard_error": 0.07, "cells": 128, "mean_from_the_stack_with_no_layer": -0.116}, "r2SCAN": {"vacuum_step_hafnia_less_silica_eV": -0.825, "slab_gap_eV": 4.469, "highest_filled_state_shares": {"O": 0.95, "Si": 0.0, "Hf": 0.05, "Lu": 0.0, "Dy": 0.0}, "lowest_empty_state_shares": {"O": 0.52, "Si": 0.02, "Hf": 0.4, "Lu": 0.0, "Dy": 0.06}, "threshold_shift_V": -0.201, "largest_force_left_eV_per_angstrom": 0.25, "dopants": {"Dy": {"effective_coordination_number": 5.42, "oxygen_bond_angstrom": 2.28, "share_of_its_oxygens_on_Si": 0.43, "share_of_its_oxygens_on_Hf": 0.61}, "Lu": {"effective_coordination_number": 4.89, "oxygen_bond_angstrom": 2.199, "share_of_its_oxygens_on_Si": 1.0, "share_of_its_oxygens_on_Hf": 0.0}}, "Si_O_Si_bridges": 40, "oxygens_on_one_Si": 16, "O_O_bonds": 0}, "structure_from_the_learned_potentials": {"cell_angstrom": [10.5, 10.5, 29.0], "elements": "O Si O Si O O O O O O Si O Si O O O O Si O Si O O O Si O O Si O O O O Si Si Si O O Si O Si O O O O O O O Si Si Si O Si O Si Si O Si O O O O Si O Si Si O O O O O O Si O O Hf O O O O O O O Hf O O Hf O O Hf Hf Hf Hf O O O O O Hf O O O O O Hf O Hf Hf Hf O Hf O Hf Hf O O O Hf O Hf Hf O O O O Hf O O O O O O Hf O O Hf O O Hf O O Hf Hf O O O O Lu O O O Dy O O O Dy O O O O O Dy Dy Dy Lu Dy", "tags": "10001100010110110101101110011001111100011100111000100111100001000000010011211212221112221112221121211221212112211211211221221222211222112112221111111111111111111111", "positions_angstrom": [[1.425, 3.491, 9.95], [8.499, 0.38, 6.436], [6.005, 5.307, 8.028], [9.253, 5.872, 6.971], [6.677, 2.165, 12.285], [6.959, 3.476, 9.908], [2.183, 1.842, 8.216], [8.112, 10.235, 7.879], [0.698, 2.908, 6.296], [6.206, 8.989, 9.295], [9.8, 2.844, 7.143], [9.642, 5.668, 10.409], [1.039, 2.046, 9.343], [5.594, 0.103, 7.409], [6.59, 8.177, 14.294], [8.917, 1.881, 11.098], [1.512, 9.627, 7.885], [6.544, 9.176, 13.044], [10.091, 1.973, 8.48], [9.052, 7.069, 9.826], [4.493, 4.231, 9.882], [7.318, 10.379, 5.424], [6.853, 0.884, 9.854], [4.372, 5.456, 10.983], [7.856, 9.764, 12.389], [7.854, 5.862, 6.138], [1.434, 7.113, 6.121], [1.039, 1.686, 13.183], [2.613, 8.37, 9.858], [1.994, 0.681, 5.856], [9.397, 4.352, 7.509], [0.753, 6.638, 14.182], [1.354, 0.503, 12.162], [1.996, 4.059, 11.358], [6.515, 5.732, 15.665], [5.556, 10.476, 13.562], [5.011, 2.874, 6.221], [5.503, 6.865, 5.92], [4.252, 7.87, 5.928], [5.64, 8.476, 11.881], [0.944, 5.101, 14.727], [1.038, 0.927, 10.538], [9.069, 6.907, 8.234], [4.816, 9.271, 5.212], [7.56, 7.202, 10.478], [10.089, 7.323, 15.038], [6.306, 1.454, 13.738], [2.5, 8.381, 8.277], [2.096, 2.129, 6.612], [8.59, 2.023, 6.413], [6.062, 7.853, 10.438], [5.71, 4.23, 5.64], [5.738, 3.947, 8.904], [9.854, 5.334, 11.95], [8.642, 4.732, 12.788], [7.383, 2.164, 10.782], [9.989, 8.295, 10.277], [1.685, 7.072, 7.741], [0.053, 6.23, 6.003], [9.991, 10.393, 6.13], [1.025, 9.971, 6.355], [2.681, 10.1, 12.423], [6.66, 10.376, 8.591], [6.28, 5.552, 6.427], [3.852, 8.416, 7.395], [5.303, 1.534, 5.339], [3.381, 3.003, 6.187], [5.571, 2.79, 7.765], [1.128, 8.597, 5.526], [5.206, 5.261, 12.33], [5.718, 0.02, 5.786], [2.946, 6.941, 5.436], [9.599, 0.667, 17.713], [6.63, 7.673, 16.27], [6.267, 9.408, 21.968], [7.97, 0.18, 20.132], [0.948, 5.585, 20.14], [6.264, 4.161, 21.969], [0.737, 2.512, 15.696], [8.017, 3.835, 23.78], [8.016, 9.086, 23.781], [4.514, 5.275, 22.263], [6.086, 4.917, 18.149], [1.096, 0.173, 20.117], [9.752, 10.242, 19.475], [9.765, 9.409, 21.964], [1.023, 1.392, 23.728], [8.015, 0.024, 22.254], [1.409, 0.886, 16.734], [2.765, 1.33, 19.583], [7.871, 4.495, 17.028], [9.768, 1.434, 21.773], [4.517, 1.392, 23.727], [2.763, 4.162, 21.97], [6.147, 0.193, 17.73], [8.02, 5.54, 20.111], [4.517, 0.023, 22.255], [4.527, 0.123, 20.03], [1.014, 3.833, 23.788], [9.628, 4.445, 18.025], [3.396, 3.58, 16.165], [6.266, 6.685, 21.778], [2.765, 7.939, 23.359], [7.315, 2.542, 17.663], [2.765, 2.686, 23.355], [7.78, 0.734, 16.717], [9.766, 2.688, 23.356], [0.232, 9.82, 12.276], [9.947, 8.126, 16.81], [1.011, 9.086, 23.782], [1.016, 5.273, 22.262], [9.763, 6.187, 19.19], [9.698, 8.33, 19.029], [2.768, 1.439, 21.767], [4.719, 8.623, 16.259], [2.696, 6.491, 19.653], [4.511, 3.833, 23.783], [4.318, 4.019, 17.803], [4.524, 9.395, 18.169], [9.769, 4.158, 21.968], [8.008, 1.396, 23.725], [2.791, 0.607, 15.25], [1.022, 6.645, 23.731], [1.014, 0.025, 22.254], [2.876, 5.268, 18.087], [2.77, 6.689, 21.775], [2.764, 9.413, 21.973], [9.765, 6.684, 21.778], [8.017, 6.644, 23.733], [3.182, 8.208, 19.027], [6.289, 6.348, 19.583], [6.264, 1.435, 21.769], [4.517, 9.082, 23.781], [6.266, 7.936, 23.36], [8.101, 9.137, 16.474], [6.01, 7.895, 18.418], [9.766, 7.941, 23.357], [8.235, 6.605, 17.476], [7.563, 1.17, 14.751], [6.264, 2.687, 23.353], [8.018, 5.274, 22.26], [4.516, 6.642, 23.737], [0.79, 9.518, 16.514], [4.492, 5.618, 20.138], [0.566, 6.607, 17.639], [1.48, 8.156, 11.563], [2.705, 5.56, 11.191], [2.055, 7.597, 13.858], [0.097, 6.642, 12.618], [6.617, 4.604, 13.794], [2.999, 3.185, 12.204], [1.66, 2.377, 18.267], [5.357, 2.611, 14.347], [6.287, 1.537, 19.519], [3.011, 0.235, 17.891], [4.336, 2.67, 19.228], [8.362, 3.798, 15.27], [4.921, 6.756, 10.163], [0.537, 4.216, 12.15], [10.028, 3.148, 13.976], [1.125, 4.362, 16.971], [3.04, 2.562, 14.277], [9.205, 10.244, 10.932], [3.485, 9.291, 14.41]]}, "structure_after_r2SCAN": {"cell_angstrom": [10.5, 10.5, 29.0], "elements": "O Si O Si O O O O O O Si O Si O O O O Si O Si O O O Si O O Si O O O O Si Si Si O O Si O Si O O O O O O O Si Si Si O Si O Si Si O Si O O O O Si O Si Si O O O O O O Si O O Hf O O O O O O O Hf O O Hf O O Hf Hf Hf Hf O O O O O Hf O O O O O Hf O Hf Hf Hf O Hf O Hf Hf O O O Hf O Hf Hf O O O O Hf O O O O O O Hf O O Hf O O Hf O O Hf Hf O O O O Lu O O O Dy O O O Dy O O O O O Dy Dy Dy Lu Dy", "tags": "10001100010110110101101110011001111100011100111000100111100001000000010011211212221112221112221121211221212112211211211221221222211222112112221111111111111111111111", "positions_angstrom": [[1.301, 3.569, 9.873], [8.499, 0.38, 6.436], [6.005, 5.307, 8.028], [9.253, 5.872, 6.971], [6.463, 2.287, 12.12], [7.01, 3.519, 9.841], [2.183, 1.842, 8.216], [8.112, 10.235, 7.879], [0.698, 2.908, 6.296], [6.215, 9.002, 9.28], [9.8, 2.844, 7.143], [9.659, 5.725, 10.449], [1.027, 2.093, 9.306], [5.594, 0.103, 7.409], [6.634, 8.349, 14.15], [8.857, 1.998, 11.29], [1.512, 9.627, 7.885], [6.493, 9.322, 12.903], [10.091, 1.973, 8.48], [9.016, 7.076, 9.826], [4.493, 4.239, 9.87], [7.318, 10.379, 5.424], [6.955, 0.923, 9.808], [4.284, 5.504, 10.912], [7.772, 9.909, 12.188], [7.854, 5.862, 6.138], [1.434, 7.113, 6.121], [0.915, 1.757, 13.058], [2.625, 8.391, 9.85], [1.994, 0.681, 5.856], [9.397, 4.352, 7.509], [0.911, 6.755, 14.157], [1.283, 0.57, 12.079], [1.902, 4.11, 11.278], [6.407, 5.963, 15.494], [5.49, 10.609, 13.439], [5.011, 2.874, 6.221], [5.503, 6.865, 5.92], [4.252, 7.87, 5.928], [5.568, 8.553, 11.803], [1.418, 5.341, 14.7], [0.968, 0.97, 10.468], [9.069, 6.907, 8.234], [4.816, 9.271, 5.212], [7.514, 7.183, 10.46], [10.218, 7.312, 15.077], [6.132, 1.633, 13.586], [2.5, 8.381, 8.277], [2.096, 2.129, 6.612], [8.59, 2.023, 6.413], [6.025, 7.86, 10.407], [5.71, 4.23, 5.64], [5.738, 3.947, 8.904], [9.848, 5.369, 11.995], [8.563, 4.748, 12.71], [7.358, 2.228, 10.757], [9.924, 8.338, 10.243], [1.685, 7.072, 7.741], [0.053, 6.23, 6.003], [9.991, 10.393, 6.13], [1.025, 9.971, 6.355], [2.623, 10.199, 12.259], [6.66, 10.376, 8.591], [6.28, 5.552, 6.427], [3.852, 8.416, 7.395], [5.303, 1.534, 5.339], [3.381, 3.003, 6.187], [5.571, 2.79, 7.765], [1.128, 8.597, 5.526], [5.053, 5.39, 12.3], [5.718, 0.02, 5.786], [2.946, 6.941, 5.436], [9.372, 0.988, 17.513], [6.543, 7.943, 16.118], [5.948, 9.726, 21.704], [7.658, 0.506, 19.891], [0.636, 5.782, 19.942], [5.946, 4.479, 21.705], [0.518, 2.754, 15.387], [7.699, 4.153, 23.516], [7.698, 9.404, 23.517], [4.196, 5.593, 21.999], [5.89, 5.248, 17.941], [0.821, 0.478, 19.868], [9.459, 10.584, 19.28], [9.447, 9.727, 21.7], [0.705, 1.711, 23.464], [7.697, 0.342, 21.99], [1.244, 1.159, 16.457], [2.51, 1.596, 19.329], [7.702, 4.771, 16.856], [9.45, 1.752, 21.509], [4.199, 1.711, 23.463], [2.444, 4.48, 21.706], [5.965, 0.509, 17.5], [7.692, 5.89, 19.868], [4.198, 0.341, 21.991], [4.282, 0.427, 19.776], [0.695, 4.151, 23.524], [9.453, 4.826, 17.851], [3.335, 3.675, 16.125], [5.947, 7.003, 21.514], [2.447, 8.257, 23.095], [7.122, 2.841, 17.495], [2.446, 3.004, 23.091], [7.606, 1.045, 16.526], [9.448, 3.006, 23.092], [0.147, 9.9, 12.202], [9.817, 8.405, 16.662], [0.693, 9.404, 23.518], [0.697, 5.591, 21.998], [9.491, 6.546, 19.079], [9.382, 8.685, 18.839], [2.45, 1.757, 21.503], [4.628, 8.913, 16.046], [2.286, 6.808, 19.292], [4.193, 4.151, 23.519], [4.099, 4.351, 17.721], [4.363, 9.697, 17.946], [9.45, 4.476, 21.705], [7.69, 1.714, 23.461], [2.661, 0.923, 15.023], [0.703, 6.963, 23.467], [0.696, 0.343, 21.99], [2.59, 5.551, 17.796], [2.452, 7.007, 21.511], [2.446, 9.731, 21.709], [9.447, 7.003, 21.514], [7.699, 6.963, 23.469], [3.122, 8.471, 18.85], [5.935, 6.67, 19.385], [5.945, 1.753, 21.505], [4.198, 9.4, 23.517], [5.948, 8.255, 23.096], [7.979, 9.455, 16.274], [5.897, 8.225, 18.21], [9.448, 8.259, 23.093], [8.153, 6.926, 17.202], [7.523, 1.435, 14.471], [5.945, 3.006, 23.089], [7.699, 5.593, 21.996], [4.197, 6.96, 23.473], [0.571, 9.829, 16.216], [4.13, 5.888, 19.834], [0.534, 7.094, 17.767], [1.418, 8.225, 11.515], [2.614, 5.604, 11.076], [2.058, 7.839, 13.717], [0.117, 6.664, 12.652], [6.496, 4.745, 13.722], [2.947, 3.199, 12.019], [1.405, 2.634, 18.006], [5.205, 2.774, 14.22], [6.022, 1.869, 19.281], [2.788, 0.473, 17.657], [4.057, 2.971, 19.101], [8.269, 3.956, 15.17], [4.88, 6.783, 10.088], [0.496, 4.221, 12.178], [9.523, 2.799, 13.639], [0.885, 4.568, 16.775], [2.72, 2.957, 14.169], [9.192, 10.33, 10.775], [3.398, 9.578, 14.271]]}, "notes_on_the_results": {"known_limit": "Where our DFT code holds a lanthanide's 4f shell in the core, it uses pslibrary's PAW files with an added f projector. That projector was set by agreement with VASP, so a repeat in VASP isn't wholly independent. "}, "run_times": ["melt and quench of 2 cells with the learned potential PET-MAD, 64 runs (164 atoms): 1,991 to 6,834 s each on 4 vCPUs (AMD EPYC, Intel Xeon).", "r²SCAN relaxation in our DFT code, 128 runs (164 atoms): 151 to 884 s each on 16 vCPUs (AMD EPYC, Intel Xeon).", "HSE06 single point in our DFT code, 4 runs (164 atoms): 485 to 964 s each on 16 vCPUs (AMD EPYC, Intel Xeon)."]}